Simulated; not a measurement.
{"formula": "Mg2FeO4", "space_group": "Fd-3m", "property": "magnetic ground state among collinear orders", "method": {"name": "r²SCAN+U (U = 2.5 eV on Fe)", "program": "dft", "known_error": "On oxides and halides with a U in our tests, it told rightly whether a magnet has a net moment or is an antiferromagnet in 158 of 184, missed measured ordered moments by 0.3 μB on average, and gave an order to 10 of 11 that really have none. Its competing phases and elements may have used any of our builds. Put on one zero, their energies agreed within 0.13 meV per atom in nine of ten, but about one magnetic run in fifty ended in another state."}, "notes": ["The moments are spins alone, and a site's is that within a sphere whose radius is about 0.4 of its atom's shortest bond.", "The polarisation is averaged over about 0.1 eV."], "caution": "Some of these results are doubtful; see the notes after them.", "values": {"magnetic_order": "ferromagnetic", "kind_of_order_is_decided_in_this_method": true, "net_moment_μB_per_formula_unit": 4.0, "magnetisation_T": 0.64, "site_moments_μB": {"Fe": 3.55}, "spin_polarisation_at_fermi_level_percent": 100, "whole_band_gap_of_the_insulating_spin_eV": 3.66, "list_of_orders": [{"order": "parallel spins", "energy_meV_per_magnetic_atom": 0}, {"order": "spins opposed in all of the Fe–Fe pairs at 3.62 Å and all at 6.93 Å", "energy_meV_per_magnetic_atom": 29}, {"order": "spins opposed in 3/4 of the Fe–Fe pairs at 3.62 Å and 1/4 at 6.93 Å", "energy_meV_per_magnetic_atom": 67}, {"order": "spins opposed in 1/4 of the Fe–Fe pairs at 3.62 Å and 7/12 at 6.93 Å", "energy_meV_per_magnetic_atom": 67}]}, "structure": {"origin_choice": 2, "cell": {"a": 8.358}, "sites": [["Mg", "16c", 0, 0, 0], ["Fe", "8b", 0.375, 0.375, 0.375], ["O", "32e", 0.247, 0.247, 0.247]], "relaxed_in": "r²SCAN+U (U = 2.5 eV on Fe)", "starting_structure": "a calculated one from the Alexandria database"}, "ground_state": {"method": "r²SCAN+U", "program": "dft", "energy_above_hull_meV_per_atom": 147}, "notes_on_the_results": {"notes": ["By their coarse meshes of k-points, the list's energies can be several meV off.", "Another structure of this formula, one from Alexandria in space group Cmmm, lies 83 meV per atom below the crystal.", "This is the lowest state found from 15 collinear starts. The list's distances and energies, per Fe, are from rougher runs with fewer k-points, on the structure relaxed from parallel spins. With the full k-points, and relaxed only where that promised a gain, the best other state lies 27 meV per Fe higher. The list leaves out further states, from +69 up.", "The Fe ions lie on a symmetry axis and, by a rough count from the net moment, may have their d level partly filled. Uniform strains that split it led to no clearly lower state, but no run started from a Jahn–Teller distortion that alternates from ion to ion. So r²SCAN+U could have missed a gap that needs such a distortion, or an order of the orbitals or charges.", "The electrons with a U may settle in several states, and this is the lowest that a search found in this cell.", "It is a half-metal, with its gap in the minority spin.", "The crystal comes out as a metal with its U, which suits insulators: a U favours moments, and an order of charges or orbitals that would open a gap can be missed."]}}